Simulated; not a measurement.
{"formula": "C10H14B2Cl4N2O4Pd", "space_group": "P-1", "property": "relaxed structure and formation energy", "method": {"name": "r²SCAN+rVV10", "program": "dft", "known_error": "On molecular and organic crystals with hydrogen in our tests, none with a Hubbard U, it put 14 formation energies 0.1 eV per atom below their measured enthalpies, and made volumes 5% too small, on average. Its competing phases and elements may have used any of our builds. Put on one zero, their energies agreed within 0.13 meV per atom in nine of ten, but about one magnetic run in fifty ended in another state."}, "notes": ["The hull is built from a list of measured and predicted phases of these elements, in the same method. Most of those were relaxed by a learned potential and then loosely by DFT, which in a few left the potential's cell as it was.", "In our tests the cohesive energies of 22 transition metals missed by 0.4 eV per atom on average, and a compound carries its elements' errors in proportion.", "The formation energy leaves out zero-point energy, which matters with so much hydrogen, and in our tests those of compounds rich in N–H bonds lay 0.06 to 0.19 eV per atom below their measured enthalpies.", "The cohesive energy is relative to free atoms, and not to free molecules.", "An organic compound can lie far above the hull and still keep, since its bonds change only over high barriers.", "The groups are judged by their atoms' distances, and leave out bonds to metals.", "A label such as H1 counts that element's sites, in the structure's order.", "Our list of phases has no other structure of this formula, so none was compared."], "caution": "Some of these results are doubtful; see the notes after them.", "structure": {"cell": {"a": 7.804, "b": 7.31, "c": 8.24, "alpha": 62, "beta": 84.47, "gamma": 78.56}, "sites": [["N", "2i", 0.5162, 0.8082, 0.3647], ["H", "2i", 0.0441, 0.6442, 0.5139], ["H", "2i", 0.1076, 0.343, -0.02], ["H", "2i", 0.2836, 0.7276, 0.3531], ["H", "2i", 0.2634, 0.2647, 0.2776], ["H", "2i", 0.2465, 0.1135, 0.6238], ["H", "2i", 0.5269, 0.8735, 0.2241], ["H", "2i", 0.5321, 0.4058, 0.1206], ["Pd", "1a", 0, 0, 0], ["B", "2i", 0.1877, 0.5385, 0.7353], ["C", "2i", 0.3736, 0.7254, 0.4461], ["C", "2i", 0.3503, 0.6455, 0.6344], ["C", "2i", 0.3675, 0.2672, 0.3539], ["C", "2i", 0.3544, 0.1861, 0.5422], ["C", "2i", 0.5166, 0.3482, 0.2671], ["O", "2i", 0.0497, 0.5428, 0.6428], ["O", "2i", 0.2008, 0.4229, 0.9205], ["Cl", "2i", 0.0161, 0.0434, 0.2586], ["Cl", "2i", 0.3006, 0.8903, 0.0042]], "relaxed_in": "r²SCAN+rVV10", "before_relaxation": {"source": "a measured one from the Crystallography Open Database", "space_group": "P-1", "cell": {"a": 6.926, "b": 7.957, "c": 8.297, "alpha": 70.25, "beta": 79.53, "gamma": 83.22}, "sites": [["N", "2i", 0.4216, 0.8034, 0.3718], ["H", "2i", 0.0016, 0.5379, 0.6545], ["H", "2i", 0.1583, 0.3268, 0.0191], ["H", "2i", 0.174, 0.6746, 0.4617], ["H", "2i", 0.2323, 0.2301, 0.4066], ["H", "2i", 0.3211, 0.0854, 0.6829], ["H", "2i", 0.381, 0.849, 0.278], ["H", "2i", 0.4502, 0.4211, 0.1937], ["Pd", "1a", 0, 0, 0], ["B", "2i", 0.1864, 0.4775, 0.7984], ["C", "2i", 0.2943, 0.693, 0.4914], ["C", "2i", 0.3368, 0.6058, 0.6574], ["C", "2i", 0.3545, 0.2496, 0.4319], ["C", "2i", 0.4066, 0.1651, 0.5952], ["C", "2i", 0.484, 0.3633, 0.3063], ["O", "2i", 0.0176, 0.4561, 0.7475], ["O", "2i", 0.242, 0.3988, 0.9554], ["Cl", "2i", 0.0313, 0.0676, 0.2424], ["Cl", "2i", 0.2956, 0.8328, 0.0148]]}}, "values": {"formation_energy_eV_per_atom": -0.568, "energy_above_hull_meV_per_atom": 197, "cohesive_energy_eV_per_atom": 4.71, "band_gap_eV": 1.97, "gap_is_direct": false, "least_direct_gap_eV": 2.07, "density_g_per_cm3": 2.02, "volume_Å3_per_atom": 11.0, "magnetic_order": "none", "covalent_groups_of_non_metals_per_formula_unit": {"C5H7BNO2": 2}, "dimensions_of_bonding": 0, "is_polar": false, "nearest_neighbours_Å": {"H–O": 0.97, "N–H": 1.03, "H–C": 1.08, "B–O": 1.36, "C–C": 1.38, "Pd–Cl": 2.31}, "neighbours": {"N": "1 H at 1.03 Å and 2 C at 1.34 Å (C–N–C 123°)", "H1": "1 O at 0.97 Å, facing 1 Cl at 2.66 Å (O–H···Cl 149°)", "H2": "1 O at 0.97 Å, facing 1 Cl at 2.48 Å (O–H···Cl 146°)", "H3, H4, H5 and H7": "1 C at 1.08 Å", "H6": "1 N at 1.03 Å, facing 1 Cl at 2.39 Å (N–H···Cl 135°)", "Pd": "4 Cl (2 at 2.31 and 2 at 2.32 Å) [PdCl₄ square]", "B": "2 O at 1.36 and 1.37 Å (121° apart) and 1 C at 1.58 Å", "C1 and C4": "1 H at 1.08 Å, 1 N at 1.34 Å and 1 C at 1.38 Å (N–C–C 119 to 121°)", "C2": "2 C at 1.38 and 1.40 Å (117° apart) and 1 B at 1.58 Å", "C3 and C5": "1 H at 1.08 Å and 2 C at 1.38 to 1.40 Å (C–C–C 119 to 122°)", "O1 and O2": "1 H at 0.97 Å and 1 B at 1.36 to 1.37 Å", "Cl1 and Cl2": "1 Pd at 2.31 to 2.32 Å"}, "lowest_mixture_of_other_formulas": [{"formula": "C", "share_of_atoms": 0.25}, {"formula": "(NH4)2PdCl4", "space_group": "P422", "share_of_atoms": 0.203, "formation_energy_eV_per_atom": -0.715, "structure_is_from": "our own calculations"}, {"formula": "NH4Cl", "space_group": "P-43m", "share_of_atoms": 0.162, "formation_energy_eV_per_atom": -0.706, "structure_is_from": "the Materials Project"}, {"formula": "B2O3", "space_group": "Cmc2_1", "share_of_atoms": 0.135, "formation_energy_eV_per_atom": -2.582, "structure_is_from": "the Materials Project"}, {"formula": "(H3O)Cl", "space_group": "R3m", "share_of_atoms": 0.135, "formation_energy_eV_per_atom": -0.969, "structure_is_from": "the Materials Project"}, {"formula": "CH4", "space_group": "I-43m", "share_of_atoms": 0.101, "formation_energy_eV_per_atom": -0.258, "structure_is_from": "the Materials Project"}, {"formula": "Pd", "share_of_atoms": 0.013}], "energy_above_that_mixture_meV_per_atom": 197}, "measured": ["The calculation began from the structure of COD 4512925 (Yahsi et al., Crystal Growth & Design, 2015, doi:10.1021/cg501769b).", "Measured: volume 11.42 Å³/atom (100 K, diffraction)."], "notes_on_the_results": {"notes": ["DFT reaches this structure both by itself and after a learned potential has taken the relaxation's first steps. No distortion of lower symmetry was looked for, except any that an order of spins or orbitals brings, so the crystal may be unstable against one.", "The crystal's relaxation moved far from the starting structure.", "Its cell's a ends 13% longer than in the measured structure from which it began, which is beyond the usual error.", "The strongest bonds, judged by their lengths, form separate C₅H₇BO₂N and PdCl₄ groups, and the shortest contact between those is H–H at 1.86 Å. That joins two of one kind of part, and not parts of different kinds. Between atoms other than H it is O–O at 2.91 Å.", "The formation energy is relative to N₂ molecules, H₂ molecules, fcc Pd (ferromagnetic in r²SCAN+rVV10, unlike the real metal; the moments lower that metal by about 10 meV per Pd atom), α-rhombohedral B, graphite, O₂ molecules and Cl₂ molecules.", "No moments survive from a start with parallel spins.", "The band gap is indirect, from the zone-boundary point k = (0.5, 0.5, 0.5) to the zone-boundary point k = (0, 0.5, 0). The least direct gap lies at the zone-boundary point k = (0, 0.5, 0). Here k is in the reciprocal axes of the conventional cell.", "In our tests on crystals of molecules, so narrow a gap in r²SCAN+rVV10 was typically 25 to 40% narrower than HSE06's."]}, "run_times": {"relaxation_and_ground_state": ["The learned potential PET-MAD, first guess at the structure, which DFT may not use (37 atoms): 32 s on 4 vCPUs (AMD EPYC).", "r²SCAN+rVV10 single point, 2 runs (37 atoms, spin-polarised): 12 s (3×3×3 k-mesh) and 12 s (24 k-points) on 16 vCPUs (AMD EPYC).", "r²SCAN+rVV10 relaxation, 5 runs (37 atoms): from 9 s (36 k-points, 2 steps) to 65 s (18 k-points, 15 steps) on 16 vCPUs, summing to 2.3 min.", "r²SCAN+rVV10 single point with band energies, 3 runs (37 atoms, 36 k-points): from 8 s (bands at 15 k-points) to 13 s (bands at 126 k-points) on 16 vCPUs (AMD EPYC), summing to 31 s.", "Together these used 53 vCPU-minutes."]}}